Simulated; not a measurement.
{"formula": "Pd3Se8", "space_group": "R-3", "property": "band gap", "method": {"name": "HSE06, without phonons or spin–orbit coupling", "program": "dft", "known_error": "In our tests HSE06 closed several narrow gaps, of up to 0.3 eV, and an optical one of 0.75 eV. A zero can also be false where the real crystal has a lower symmetry."}, "notes": ["The calculation keeps the crystal's symmetry, so it could miss a gap that needs orbitals or charges to order, or atoms to pair."], "values": {"band_gap_eV": 0.0}, "structure": {"cell": {"a": 8.878, "c": 10.407}, "sites": [["Pd", "9d", 0.5, 0, 0.5], ["Se", "6c", 0, 0, 0.1126], ["Se", "18f", 0.0232, 0.264, 0.3718]], "relaxed_in": "r²SCAN", "starting_structure": "a calculated one, made by putting other elements into a structure from the Materials Project or the Crystallography Open Database and relaxing it with the learned potential PET-OMat"}, "ground_state": {"method": "r²SCAN", "program": "dft", "energy_above_hull_meV_per_atom": 32, "band_gap_eV": 0.0, "magnetic_order": "none"}, "run_times": {"this_property": ["HSE06 single point with band energies (11 atoms, 81 k-points, bands at 6 k-points): 26 min on 16 vCPUs (AMD EPYC).", "HSE06 single point (11 atoms, 81 k-points): 18 min on 16 vCPUs (AMD EPYC).", "Together these used 12 vCPU-hours."]}}